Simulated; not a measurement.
{"formula": "Y4O4Se3", "space_group": "Amm2", "property": "electronic permittivity and Born charges", "method": {"name": "HSE06 perturbation theory, with the ions held, on the structure from r²SCAN", "program": "dft", "known_error": "In our tests of HSE06 on 19 crystals without moments, the electronic permittivity was typically 2% from the measured one, and at worst 35% too low."}, "notes": ["The structure's stability wasn't tested in HSE06.", "The remaining notes are on the crystal's structure and ground state.", "The gap in r²SCAN is typically 20 to 30% too narrow, by our tests."], "caution": "Some of these results are doubtful; see the notes after them.", "values": {"electronic_permittivity": null, "refractive_index": null, "principal_refractive_indices": null, "birefringence": null, "reflectance_below_the_gap": null, "electronic_polarisability_Å3_per_formula_unit": null, "electronic_permittivity_tensor": null, "born_charges_e": null}, "structure": {"cell": {"a": 8.306, "b": 3.843, "c": 12.414}, "sites": [["Y", "2a", 0, 0, 0], ["Y", "2b", 0.5, 0, 0.016], ["Y", "4c", 0.2378, 0, 0.676], ["O", "2a", 0, 0, 0.5861], ["O", "2b", 0.5, 0, 0.6126], ["O", "4c", 0.2451, 0, 0.0816], ["Se", "2a", 0, 0, 0.3105], ["Se", "4c", 0.3521, 0, 0.3504]], "relaxed_in": "r²SCAN", "starting_structure": "a calculated one from the Alexandria database"}, "ground_state": {"method": "r²SCAN", "program": "dft", "energy_above_hull_meV_per_atom": 1, "magnetic_order": "none"}, "notes_on_the_results": {"notes": ["Those differ slightly, which adds to the error of any difference between the runs, and can by itself fail a check.", "The field's first k-mesh was too coarse, so HSE06's response is from a finer one.", "The numbers that follow are only as calculated, and are too unsure to count as results. The response to a field didn't converge with the k-points of our usual mesh, nor with those of a finer one.", "Electronic permittivity ε∞, with the ions held: 10.87 along a, 5.23 along b and 4.62 along c, with a mean of 6.90. Well below the gap and above the vibrations, the mean gives a refractive index of 2.628, and the birefringence is 1.148.", "Born charges in e, as means over directions, with their range over an element's sites: Y +3.72 to +4.09, O −2.76 to −2.66, Se −3.41 to −0.76."]}, "run_times": {"this_property": ["HSE06 single point (11 atoms, 45 k-points): 29 s on 16 vCPUs (Intel Xeon).", "HSE06 DFPT permittivity and Born charges with their ground state (11 atoms, 45 k-points): 15 min on 16 vCPUs (Intel Xeon).", "HSE06 DFPT permittivity and Born charges with their ground state (11 atoms, 96 k-points): 21 min on 32 vCPUs (Intel Xeon).", "r²SCAN DFPT permittivity and Born charges with their ground state, 2 runs (11 atoms): 66 s (45 k-points) and 3.2 min (96 k-points) on 16 vCPUs (Intel Xeon).", "r²SCAN DFPT permittivity and Born charges with their ground state (11 atoms, 96 k-points, 768-point k-mesh for the density and further k-points of its own for the field's response): 3.4 min on 16 vCPUs (AMD EPYC).", "Together these used 18 vCPU-hours."]}}